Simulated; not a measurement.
{"formula": "NO3Br", "space_group": "P2_12_12_1", "property": "phonon spectrum", "method": {"name": "harmonic phonons by finite displacements in r²SCAN+rVV10", "program": "The DFT code for the forces and phonopy 4.13 for the interpolation, with our own scripts for the force constants and sums", "known_error": "In our tests of r²SCAN on insulators without moments, the highest optical frequency at Γ, without any longitudinal shift, was typically 1.3% from the measured one (91 crystals) and the entropy at 298 K 1.2% (62), with nine in ten within about 6 and 4%, but one soft polar mode was 30% too low."}, "notes": ["The force constants are from frozen waves at 8 distinct wavevectors, on a superlattice that is at least 8 Å across.", "The LO–TO splitting is from Born charges and ε∞ found by perturbation theory with r²SCAN.", "The optical frequencies at Γ are without the shift of the longitudinal modes.", "The sums over the modes are given whether or not the crystal survives to each temperature, and leave out anharmonicity and thermal expansion.", "An instability between the calculated wavevectors could be missed, as could a weak one to a uniform strain.", "The Debye temperature is that of a Debye spectrum with the same mean frequency, and can lie far from the usual one, which rests on the sound waves.", "The dispersion's lines are in the reciprocal axes of the conventional cell, and run from Γ up to the wave that doubles the primitive cell. A point with * is interpolated, which is least sure for the lowest branches, and can make a real mode imaginary. At ζ = 0 the longitudinal modes have their shift for that direction. On a superlattice under 10 Å across, a low mode with * can be off by half or more, as one was in our test of HfVGe. Here the interpolation may well make the lowest modes too soft.", "Wavevectors q are in the reciprocal axes of the conventional cell.", "The remaining notes are on the crystal's structure and ground state.", "The gap in r²SCAN+rVV10 is typically 20 to 30% too narrow, by our tests."], "caution": "Some of these results are doubtful; see the notes after them.", "values": {"has_imaginary_modes": null, "highest_frequency_cm-1": 1620, "optical_frequencies_at_gamma_cm-1": [29, 42, 53, 64, 65, 67, 82, 89, 90, 110, 114, 120, 120, 132, 136, 139, 148, 161, 161, 187, 199, 205, 207, 207, 208, 225, 233, 235, 239, 315, 317, 406, 407, 691, 692, 707, 708, 741, 742, 742, 742, 764, 764, 772, 774, 927, 931, 953, 954, 1174, 1183, 1241, 1297, 1572, 1586, 1591, 1601], "highest_longitudinal_frequency_at_gamma_cm-1": 1608, "frequencies_at_zone_boundary_cm-1": {"q = (0, 0, 1/2)": [19, 19, 22, 22, 66, 66, 87, 87, 93, 93, 95, 95, 104, 104, 109, 109, 129, 129, 138, 138, 159, 159, 182, 182, 222, 222, 225, 225, 248, 248, 259, 259, 375, 375, 399, 399, 698, 698, 701, 701, 742, 742, 742, 742, 769, 769, 770, 770, 940, 940, 960, 960, 1213, 1213, 1296, 1296, 1581, 1581, 1596, 1596], "q = (0, 1/2, 0)": [23, 23, 46, 46, 60, 60, 63, 63, 67, 67, 81, 81, 98, 98, 128, 128, 133, 133, 146, 146, 160, 160, 195, 195, 202, 202, 210, 210, 228, 228, 237, 237, 316, 316, 406, 406, 691, 691, 708, 708, 742, 742, 743, 743, 764, 764, 773, 773, 927, 927, 955, 955, 1178, 1178, 1264, 1264, 1579, 1579, 1603, 1603], "q = (1/2, 1/2, 0)": [25, 25, 39, 39, 56, 56, 79, 79, 80, 80, 85, 85, 99, 99, 104, 104, 127, 127, 143, 143, 156, 156, 188, 188, 206, 206, 209, 209, 227, 227, 239, 239, 314, 314, 406, 406, 691, 691, 708, 708, 741, 741, 741, 741, 764, 764, 771, 771, 930, 930, 950, 950, 1177, 1177, 1247, 1247, 1595, 1595, 1619, 1619], "q = (1/2, 0, 0)": [32, 32, 47, 47, 62, 62, 70, 70, 75, 75, 87, 87, 95, 95, 111, 111, 123, 123, 144, 144, 157, 157, 191, 191, 201, 201, 211, 211, 226, 226, 240, 240, 314, 314, 406, 406, 691, 691, 708, 708, 741, 741, 742, 742, 764, 764, 771, 771, 930, 930, 950, 950, 1177, 1177, 1247, 1247, 1596, 1596, 1620, 1620], "q = (1/2, 1/2, 1/2)": [42, 42, 42, 42, 76, 76, 76, 76, 92, 92, 92, 92, 103, 103, 103, 103, 121, 121, 121, 121, 162, 162, 162, 162, 225, 225, 225, 225, 247, 247, 247, 247, 374, 374, 374, 374, 698, 698, 698, 698, 741, 741, 741, 741, 769, 769, 769, 769, 942, 942, 942, 942, 1219, 1219, 1219, 1219, 1606, 1606, 1606, 1606], "q = (0, 1/2, 1/2)": [46, 46, 51, 51, 59, 59, 64, 64, 92, 92, 96, 96, 101, 101, 110, 110, 128, 128, 139, 139, 166, 166, 170, 170, 223, 223, 223, 223, 251, 251, 251, 251, 378, 378, 384, 384, 698, 698, 699, 699, 742, 742, 743, 743, 769, 769, 769, 769, 937, 937, 955, 955, 1225, 1225, 1246, 1246, 1577, 1577, 1601, 1601], "q = (1/2, 0, 1/2)": [48, 48, 50, 50, 68, 68, 76, 76, 93, 93, 95, 95, 97, 97, 102, 102, 119, 119, 128, 128, 157, 157, 167, 167, 224, 224, 226, 226, 246, 246, 248, 248, 373, 373, 375, 375, 698, 698, 698, 698, 741, 741, 742, 742, 768, 768, 769, 769, 941, 941, 944, 944, 1217, 1217, 1220, 1220, 1606, 1606, 1607, 1607]}, "dispersion_cm-1": {"(ζ, 0, 0)": {"ζ = 0": [0, 0, 0, 29, 42, 53, 64, 65, 67, 82, 89, 90, 110, 114, 120, 120, 132, 136, 139, 148, 161, 161, 187, 201, 206, 207, 207, 208, 225, 234, 235, 239, 315, 317, 406, 407, 691, 692, 707, 708, 741, 742, 742, 743, 764, 764, 772, 774, 927, 931, 953, 955, 1174, 1183, 1241, 1297, 1572, 1586, 1601, 1608], "ζ = 1/4*": [22, 28, 38, 46, 53, 61, 61, 69, 72, 78, 83, 87, 99, 100, 117, 118, 126, 129, 142, 146, 159, 160, 187, 199, 200, 202, 211, 215, 224, 230, 237, 240, 315, 316, 404, 407, 691, 691, 707, 708, 741, 742, 742, 743, 764, 764, 771, 772, 928, 931, 952, 953, 1174, 1181, 1241, 1274, 1580, 1602, 1605, 1613], "ζ = 1/2": [32, 32, 47, 47, 62, 62, 70, 70, 75, 75, 87, 87, 95, 95, 111, 111, 123, 123, 144, 144, 157, 157, 191, 191, 201, 201, 211, 211, 226, 226, 240, 240, 314, 314, 406, 406, 691, 691, 708, 708, 741, 741, 742, 742, 764, 764, 771, 771, 930, 930, 950, 950, 1177, 1177, 1247, 1247, 1596, 1596, 1620, 1620]}, "(0, ζ, 0)": {"ζ = 0": [0, 0, 0, 29, 42, 53, 64, 65, 67, 82, 89, 90, 110, 114, 120, 120, 132, 136, 139, 148, 161, 161, 188, 199, 205, 207, 207, 208, 225, 233, 235, 239, 315, 317, 406, 407, 691, 692, 707, 708, 742, 742, 742, 743, 764, 764, 772, 773, 927, 931, 954, 955, 1174, 1183, 1241, 1298, 1586, 1586, 1591, 1601], "ζ = 1/4*": [10, 25, 29, 32, 51, 57, 61, 65, 67, 81, 83, 85, 101, 108, 122, 127, 132, 135, 142, 148, 161, 161, 190, 200, 201, 204, 210, 210, 226, 232, 236, 239, 315, 317, 406, 407, 691, 692, 707, 708, 741, 742, 743, 743, 764, 764, 772, 773, 926, 929, 954, 956, 1175, 1182, 1247, 1287, 1582, 1583, 1596, 1603], "ζ = 1/2": [23, 23, 46, 46, 60, 60, 63, 63, 67, 67, 81, 81, 98, 98, 128, 128, 133, 133, 146, 146, 160, 160, 195, 195, 202, 202, 210, 210, 228, 228, 237, 237, 316, 316, 406, 406, 691, 691, 708, 708, 742, 742, 743, 743, 764, 764, 773, 773, 927, 927, 955, 955, 1178, 1178, 1264, 1264, 1579, 1579, 1603, 1603]}, "(0, 0, ζ)": {"ζ = 0": [0, 0, 0, 29, 42, 55, 64, 65, 67, 82, 89, 91, 110, 114, 120, 132, 136, 139, 148, 152, 161, 161, 187, 199, 205, 207, 207, 225, 233, 235, 239, 274, 317, 394, 406, 407, 691, 692, 708, 711, 741, 742, 742, 742, 764, 764, 772, 773, 927, 953, 954, 963, 1174, 1241, 1294, 1297, 1572, 1591, 1593, 1601], "ζ = 1/4*": [5, 9, 34, 34, 47, 62, 66, 69, 75, 89, 90, 94, 110, 117, 123, 132, 134, 134, 138, 142, 150, 161, 179, 198, 209, 212, 229, 235, 236, 237, 243, 270, 332, 396, 403, 403, 693, 695, 704, 708, 741, 742, 742, 742, 766, 766, 771, 773, 931, 949, 956, 963, 1187, 1234, 1294, 1297, 1575, 1589, 1592, 1600], "ζ = 1/2": [19, 19, 22, 22, 66, 66, 87, 87, 93, 93, 95, 95, 104, 104, 109, 109, 129, 129, 138, 138, 159, 159, 182, 182, 222, 222, 225, 225, 248, 248, 259, 259, 375, 375, 399, 399, 698, 698, 701, 701, 742, 742, 742, 742, 769, 769, 770, 770, 940, 940, 960, 960, 1213, 1213, 1296, 1296, 1581, 1581, 1596, 1596]}}, "density_of_states": {"bin_width_cm-1": 100, "percent_of_modes": [20, 19, 13, 5, 2, 0, 4, 16, 0, 7, 0, 2, 5, 0, 0, 3, 3]}, "mean_frequency_cm-1": 493, "mean_frequency_by_element_cm-1": {"N": 900, "Br": 123, "O": 481}, "debye_temperature_of_the_mean_frequency_K": 946, "widest_gap_cm-1": 284, "branch_groups": [{"branches": 32, "range_cm-1": [0, 274], "kinetic_energy_percent": {"O": 56, "Br": 36}}, {"branches": 4, "range_cm-1": [314, 407], "kinetic_energy_percent": {"O": 85}}, {"branches": 4, "range_cm-1": [691, 711], "kinetic_energy_percent": {"O": 98}}, {"branches": 4, "range_cm-1": [741, 743], "kinetic_energy_percent": {"N": 76, "O": 24}}, {"branches": 4, "range_cm-1": [764, 774], "kinetic_energy_percent": {"O": 93}}, {"branches": 4, "range_cm-1": [926, 963], "kinetic_energy_percent": {"O": 69, "N": 31}}, {"branches": 4, "range_cm-1": [1174, 1298], "kinetic_energy_percent": {"N": 53, "O": 47}}, {"branches": 4, "range_cm-1": [1572, 1620], "kinetic_energy_percent": {"N": 65, "O": 35}}], "zero_point_energy_meV_per_atom": 91.7, "vibrational_free_energy_meV_per_atom": {"50 K": 91, "100 K": 88, "200 K": 73, "298 K": 52, "600 K": -44, "1000 K": -222}, "vibrational_entropy_J_per_K_mol_atoms": {"50 K": 3.9, "100 K": 9.3, "200 K": 17.5, "298 K": 23.6, "600 K": 36.8, "1000 K": 48.2}, "isochoric_heat_capacity_J_per_K_mol_atoms": {"50 K": 5.7, "100 K": 10.0, "200 K": 13.9, "298 K": 16.5, "600 K": 21.1, "1000 K": 23.2}, "isochoric_specific_heat_at_298_K_J_per_g_K": 0.582, "mean_on_site_force_constant_N_per_m": {"N": 882, "Br": 119, "O": 378}, "rms_displacement_along_one_axis_at_298_K_Å": null, "rms_displacement_along_one_axis_at_0_K_Å": null, "rms_displacement_by_axis_at_298_K_Å": null}, "structure": {"cell": {"a": 4.078, "b": 6.507, "c": 11.492}, "sites": [["N", "4a", 0.1722, 0.0131, 0.4719], ["Br", "4a", 0.2394, 0.0202, 0.2308], ["O", "4a", 0.0287, 0.0745, 0.5618], ["O", "4a", 0.0319, 0.0945, 0.3768], ["O", "4a", 0.0988, 0.1008, 0.9669]], "relaxed_in": "r²SCAN+rVV10", "starting_structure": "a calculated one from the Materials Project"}, "ground_state": {"method": "r²SCAN+rVV10", "program": "dft", "energy_above_hull_meV_per_atom": 39, "magnetic_order": "none"}, "notes_on_the_results": {"notes": ["No mode is imaginary at the wavevectors that were calculated. Between them the interpolation dips to 17i cm⁻¹ in a few modes, which is probably its own error. Calculated directly at q = (1/6, 1/6, 1/6), where it gave 16i, the lowest mode is 16 cm⁻¹.", "The zone's boundary is listed only where a wave doubles the cell. The softest mode there has 58% of its kinetic energy on Br and 34% on O, and moves the atoms mostly along b.", "The displacements are unsettled and may be far off, and the sums at 50 to 200 K are less sure than the rest, since they rest on the longest waves, which the interpolation makes too soft.", "A mode at Γ or on the zone's boundary is too soft, beside the calculation's noise, to be sure of its frequency or that it's real."]}, "run_times": {"this_property": ["r²SCAN+rVV10 single point, 2 runs (20 atoms, 96 k-points): 31 to 39 s each on 4 vCPUs (AMD EPYC).", "r²SCAN+rVV10 single point, 195 runs: from 10 s (20 atoms, 96 k-points) to 81 s (120 atoms, 16 k-points) on 16 vCPUs (AMD EPYC), summing to 1.8 h.", "r²SCAN DFPT permittivity and Born charges with their ground state (20 atoms, 60 k-points, further k-points of its own for the field's response): 63 s on 16 vCPUs (AMD EPYC).", "phonopy, phonon spectrum and thermal properties from given force constants (20 atoms): 7 s on 4 vCPUs (Intel Xeon).", "phonopy, phonon density of states from given force constants (20 atoms): 2 s on 4 vCPUs (Intel Xeon).", "phonopy, phonon dispersion from given force constants (20 atoms): 2 s on 4 vCPUs (Intel Xeon).", "Together these used 29 vCPU-hours."]}}